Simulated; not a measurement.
{"formula": "BaCu2(PO4)2", "space_group": "P-1", "property": "relaxed structure and formation energy", "method": {"name": "r²SCAN", "program": "dft", "known_error": "On oxides and halides in our tests, it missed measured formation enthalpies by 0.07 eV per atom and volumes by 1% on average. Its competing phases and elements may have used any of our builds. Put on one zero, their energies agreed within 0.13 meV per atom in nine of ten, but about one magnetic run in fifty ended in another state."}, "notes": ["The hull is built from a list of measured and predicted phases of these elements, in the same method. Most of those were relaxed by a learned potential and then loosely by DFT, which in a few left the potential's cell as it was.", "In our tests the cohesive energies of 22 transition metals missed by 0.4 eV per atom on average, and a compound carries its elements' errors in proportion.", "A label such as Ba1 counts that element's sites, in the structure's order.", "The formation energy is relative to bcc Ba, fcc Cu, black P (measured enthalpies usually start from red P or else from white P, which lies higher) and O₂ molecules.", "Our list of phases has no other structure of this formula, so none was compared.", "r²SCAN can choose the wrong magnetic order, or give one to a crystal that really has none."], "caution": "Some of these results are doubtful; see the notes after them.", "structure": {"cell": {"a": 9.228, "b": 9.326, "c": 10.51, "alpha": 107.01, "beta": 101.34, "gamma": 115.26}, "sites": [["Ba", "2i", 0.2269, 0.2547, 0.0271], ["Ba", "2i", 0.2595, 0.2578, 0.5024], ["Cu", "2i", 0.0137, 0.6611, 0.3051], ["Cu", "2i", 0.1434, 0.7984, 0.8128], ["Cu", "2i", 0.4204, 0.7473, 0.209], ["Cu", "2i", 0.4689, 0.8122, 0.6973], ["P", "2i", 0.21, 0.924, 0.1422], ["P", "2i", 0.2115, 0.9282, 0.6301], ["P", "2i", 0.2903, 0.555, 0.3652], ["P", "2i", 0.3016, 0.5801, 0.8734], ["O", "2i", 0.0681, 0.7918, 0.1678], ["O", "2i", 0.0606, 0.8456, 0.4885], ["O", "2i", 0.1317, 0.9146, 0.9931], ["O", "2i", 0.1459, 0.3643, 0.3014], ["O", "2i", 0.1415, 0.603, 0.84], ["O", "2i", 0.159, 0.9909, 0.7572], ["O", "2i", 0.2258, 0.392, 0.7576], ["O", "2i", 0.2334, 0.6849, 0.3552], ["O", "2i", 0.2451, 0.7867, 0.6593], ["O", "2i", 0.2878, 0.1171, 0.2514], ["O", "2i", 0.3427, 0.5722, 0.0197], ["O", "2i", 0.3775, 0.914, 0.1603], ["O", "2i", 0.3691, 0.0722, 0.6251], ["O", "2i", 0.4143, 0.572, 0.2802], ["O", "2i", 0.3992, 0.6078, 0.522], ["O", "2i", 0.459, 0.7178, 0.8652]], "relaxed_in": "r²SCAN", "before_relaxation": {"source": "a calculated one from the Materials Project", "space_group": "P-1", "cell": {"a": 9.354, "b": 9.389, "c": 10.702, "alpha": 106.93, "beta": 101.71, "gamma": 115.37}, "sites": [["Ba", "2i", 0.236, 0.2512, 0.0136], ["Ba", "2i", 0.2593, 0.2564, 0.5025], ["Cu", "2i", 0.0157, 0.6677, 0.3041], ["Cu", "2i", 0.1368, 0.7912, 0.8111], ["Cu", "2i", 0.4008, 0.7368, 0.2071], ["Cu", "2i", 0.4702, 0.813, 0.6989], ["P", "2i", 0.2029, 0.9233, 0.1405], ["P", "2i", 0.2113, 0.93, 0.6327], ["P", "2i", 0.287, 0.5562, 0.3653], ["P", "2i", 0.3048, 0.5802, 0.8716], ["O", "2i", 0.0597, 0.7957, 0.1678], ["O", "2i", 0.0624, 0.8477, 0.49], ["O", "2i", 0.124, 0.91, 0.991], ["O", "2i", 0.1378, 0.3723, 0.3181], ["O", "2i", 0.142, 0.5988, 0.8429], ["O", "2i", 0.1499, 0.9829, 0.7547], ["O", "2i", 0.2271, 0.3905, 0.7567], ["O", "2i", 0.238, 0.6914, 0.3507], ["O", "2i", 0.247, 0.7893, 0.6617], ["O", "2i", 0.2843, 0.1184, 0.2476], ["O", "2i", 0.3622, 0.5783, 0.0172], ["O", "2i", 0.3652, 0.9061, 0.158], ["O", "2i", 0.3669, 0.0813, 0.6346], ["O", "2i", 0.3966, 0.5554, 0.2707], ["O", "2i", 0.4086, 0.6188, 0.5189], ["O", "2i", 0.4562, 0.7186, 0.8585]]}}, "values": {"formation_energy_eV_per_atom": -2.168, "energy_above_hull_meV_per_atom": 18, "cohesive_energy_eV_per_atom": 5.19, "band_gap_eV": 1.42, "gap_is_direct": true, "least_direct_gap_eV": 1.42, "density_g_per_cm3": 4.16, "volume_Å3_per_atom": 13.96, "magnetic_order": "ferrimagnetic", "kind_of_order_is_decided_in_this_method": true, "net_moment_μB_per_formula_unit": 0.0, "dimensions_of_bonding": 3, "is_polar": false, "nearest_neighbours_Å": {"P–O": 1.5, "Cu–O": 1.89, "Ba–O": 2.7}, "neighbours": {"Ba1": "9 O at 2.72 to 3.11 Å [1 more O at 3.43 Å]", "Ba2": "10 O (8 at 2.70 to 2.95 and 2 at 3.42 to 3.50 Å) [3 more O at 4.05 to 4.15 Å]", "Cu1, Cu2 and Cu4": "5 O at 1.89 to 2.26 Å", "Cu3": "5 O (4 at 1.92 to 1.97 and 1 at 2.53 Å)", "P1, P2, P3 and P4": "4 O at 1.50 to 1.57 Å", "O1, O6, O7, O11 and O13": "1 P at 1.50 to 1.55 Å, 1 Cu at 1.92 to 2.15 Å (P–O–Cu 93 to 144°) and 1 Ba at 2.72 to 2.90 Å", "O2 and O10": "1 P at 1.53 to 1.56 Å, 1 Cu at 1.95 to 1.99 Å (P–O–Cu 98 to 126°) and 2 Ba (1 at 2.70 to 2.72 and 1 at 3.06 to 3.42 Å)", "O3, O14 and O15": "1 P at 1.55 to 1.57 Å, 1 Cu at 1.94 to 1.97 Å (P–O–Cu 106 to 129°) and 2 Ba at 2.79 to 2.95 Å", "O4": "1 P at 1.52 Å, 1 Cu at 2.26 Å (P–O–Cu 139°) and 2 Ba at 2.79 and 3.11 Å", "O5, O9 and O12": "1 P at 1.57 Å and 2 Cu at 1.92 to 2.15 Å", "O8": "1 P at 1.53 Å and 2 Cu at 1.89 and 2.53 Å", "O16": "1 P at 1.51 Å, 1 Cu at 2.19 Å (P–O–Cu 127°) and 1 Ba at 2.77 Å"}, "shortest_distances_of_other_pairs_Å": {"Ba–P": 3.42, "Cu–Cu": 3.42, "Ba–Cu": 3.71}, "lowest_mixture_of_other_formulas": [{"formula": "BaCuP2O7", "space_group": "P-1", "share_of_atoms": 0.846, "formation_energy_eV_per_atom": -2.443, "structure_is_from": "the Materials Project"}, {"formula": "CuO", "space_group": "C2/c", "share_of_atoms": 0.154, "formation_energy_eV_per_atom": -0.771, "structure_is_from": "the Materials Project"}], "energy_above_that_mixture_meV_per_atom": 18}, "notes_on_the_results": {"notes": ["DFT reaches this structure both by itself and after a learned potential has taken the relaxation's first steps. No distortion of lower symmetry was looked for, except any that an order of spins or orbitals brings, so the crystal may be unstable against one.", "Through its 9 O, Ba1 shares edges with 2 Ba, 4 Cu and 3 P, and corners with 2 Ba, 1 Cu and 3 P. Through its 10 O, Ba2 shares edges with 3 Ba, 4 Cu and 4 P, and corners with 2 Ba, 2 Cu and 2 P. Through its 5 O, each Cu shares edges with 1 to 3 Ba and 1 P, and corners with 0 to 2 Ba, 2 Cu (Cu–O–Cu 120 to 127°) and 3 P. Through their 4 O, P1 and P2 each share edges with 2 Ba and 1 Cu, and corners with 1 Ba and 3 Cu. Through its 4 O, P3 shares edges with 3 Ba and 1 Cu, and corners with 3 Cu. Through its 4 O, P4 shares an edge with 1 Cu, and corners with 3 Ba and 3 Cu.", "The relaxed crystal is itself among the listed phases, one from the Materials Project, and the Materials Project or the COD lists a sample in its space group.", "Its opposed Cu moments are equal, as in an antiferromagnet, and it counts as ferrimagnetic only because no symmetry relates their sites.", "The band gap is direct, at a point near k = (−0.25, 0.48, 0.11). Both edges of the gap belong to the spin of the negative moments. The valence bands are as high at the zone-boundary point k = (0, 0.5, 0), to within 0.01 eV. The conduction bands are as low at the zone-boundary point k = (0.5, −0.5, 0), to within 0.01 eV. Here k is in the reciprocal axes of the conventional cell.", "Without a U, the gap in r²SCAN of a compound with moments on an open d shell can be several times too narrow."]}, "run_times": {"relaxation_and_ground_state": ["The learned potential PET-MAD, first guess at the structure, which DFT may not use (52 atoms): 29 s on 4 vCPUs (AMD EPYC).", "r²SCAN single point, 59 runs: from 14 s (52 atoms, 18 k-points, light settings) to 2.4 min (104 atoms, 32 k-points, spin-polarised) on 16 vCPUs, summing to 37 min.", "r²SCAN relaxation, 4 runs (spin-polarised): from 46 s (52 atoms, 12 k-points, 6 steps) to 92 s (104 atoms, 12 k-points, 6 steps) on 16 vCPUs (AMD EPYC), summing to 4.5 min.", "r²SCAN single point with band energies, 3 runs (52 atoms, 4×4×4 k-mesh, spin-polarised): from 1.7 min (bands at 15 k-points) to 3.5 min (bands at 97 k-points) on 16 vCPUs (AMD EPYC), summing to 7.7 min.", "Together these used 13 vCPU-hours."]}}